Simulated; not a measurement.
{"formula": "RhPt3Zn", "space_group": "Cmcm", "property": "plasma frequency and Fermi velocity", "method": {"name": "r²SCAN", "program": "The DFT code and BoltzTraP2 26.3.1", "known_error": "In our tests on 28 metals, its plasma frequencies missed the measured ones by 13% in the median and were mostly too high, most of all in the magnets Fe and FeSn, at 1.7 and 2.6 times the measured."}, "notes": ["BoltzTraP2 interpolated the bands from 4416 irreducible k-points. The sums over the Fermi surface are at 300 K, without spin–orbit coupling. The plasma frequency is Drude's, unscreened. All electrons are taken to have one mean free path λ, which isn't calculated. Correlations that make electrons heavier are left out."], "structure": {"cell": {"a": 3.865, "b": 19.476, "c": 3.874}, "sites": [["Rh", "4c", 0, 0.1514, 0.25], ["Pt", "4c", 0, 0.5545, 0.25], ["Pt", "4c", 0, 0.7484, 0.25], ["Pt", "4c", 0, 0.9483, 0.25], ["Zn", "4c", 0, 0.3505, 0.25]], "relaxed_in": "r²SCAN", "starting_structure": "a calculated one from the Alexandria database"}, "values": {"plasma_frequency_eV": 4.26, "rms_fermi_velocity_1e5_m_per_s": 3.48, "resistivity_times_mean_free_path_1e-16_ohm_m2": 10.9, "lowest_plasma_frequency_eV": 2.71, "highest_plasma_frequency_eV": 4.96, "resistivity_times_mean_free_path_along_best_axis_1e-16_ohm_m2": 8.12, "resistivity_times_mean_free_path_along_worst_axis_1e-16_ohm_m2": 25.2}, "ground_state": {"method": "r²SCAN", "program": "dft", "energy_above_hull_meV_per_atom": 26, "magnetic_order": "none"}, "notes_on_the_results": {"notes": ["The plasma frequency is 4.96 eV along c, 4.73 along a and 2.71 along b, with a root mean square of 4.26. On their own k-mesh, these sums have 0.84 states per eV and atom at the Fermi level.", "The resistivity times λ is 8.12 × 10⁻¹⁶ Ω m² along c, 8.99 along a and 25.2 along b, with a harmonic mean of 10.9."]}, "run_times": {"this_property": ["r²SCAN single point with band energies (10 atoms, 280 k-points, bands at 96 k-points): 26 s on 4 vCPUs (AMD EPYC).", "r²SCAN single point with band energies, 13 runs (10 atoms, 280 k-points): from 15 s (bands at 258 k-points) to 32 s (bands at 883 k-points) on 16 vCPUs (AMD EPYC), summing to 4.8 min.", "BoltzTraP2, band interpolation and Boltzmann transport, 4 runs (10 atoms): from 4 s (9 bands, 96 irreducible k-points) to 21 s (10 bands, 1,629 irreducible k-points) on 4 vCPUs (AMD EPYC), summing to 38 s.", "BoltzTraP2, band interpolation and Boltzmann transport (10 atoms, 10 bands, 4,416 irreducible k-points): 65 s on 32 vCPUs (AMD EPYC).", "Together these used 1.9 vCPU-hours."]}}